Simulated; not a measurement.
{"formula": "LiAcW2O8", "space_group": "P-1", "property": "electric field gradients and quadrupole couplings", "method": {"name": "r²SCAN", "program": "dft", "known_error": "In our tests on 74 crystals, 83 quadrupole couplings of various elements lay typically 10% from the measured ones, and within 25% four times in five, though small ones can be far off."}, "notes": ["The gradients are for atoms at rest. Vzz is the tensor's principal value of largest size. A coupling is the size of eQVzz/h, for the isotope's tabulated quadrupole moment Q (Stone, IAEA, INDC(NDS)-0833, 2021). A site's number counts its element's sites in the structure's order.", "Spin–orbit coupling is left out, which can move the gradients at and beside W. In our tests it moved some heavy elements' by next to nothing, and Bi's in Bi₂Se₃ by over half.", "The remaining notes are on the crystal's structure and ground state.", "In a wide-gap oxide of Ti, V, Nb, Ta, Mo or W, the gap in r²SCAN is typically 0 to 15% below the measured edge of absorption, by our tests."], "caution": "Some of these results are doubtful; see the notes after them.", "values": {"sites": {"Li": {"Vzz_1e21_V_per_m2": -0.22, "asymmetry": 0.76, "Vzz_axis": "at 23° to its shortest bond (to O)", "isotope": "7Li", "quadrupole_coupling_size_MHz": 0.216, "highest_NQR_line_MHz": 0.118}, "Ac": {"Vzz_1e21_V_per_m2": 18.9, "asymmetry": 0.53}, "W1": {"Vzz_1e21_V_per_m2": 24.8, "asymmetry": 0.68}, "W2": {"Vzz_1e21_V_per_m2": 25.9, "asymmetry": 0.47}, "O1": {"Vzz_1e21_V_per_m2": 1.02, "asymmetry": 0.96, "isotope": "17O", "quadrupole_coupling_size_MHz": 0.633, "highest_NQR_line_MHz": 0.168}, "O2": {"Vzz_1e21_V_per_m2": -2.62, "asymmetry": 0.73, "isotope": "17O", "quadrupole_coupling_size_MHz": 1.62, "highest_NQR_line_MHz": 0.449}, "O3": {"Vzz_1e21_V_per_m2": -2.16, "asymmetry": 0.84, "isotope": "17O", "quadrupole_coupling_size_MHz": 1.34, "highest_NQR_line_MHz": 0.363}, "O4": {"Vzz_1e21_V_per_m2": 1.28, "asymmetry": 0.99, "isotope": "17O", "quadrupole_coupling_size_MHz": 0.791, "highest_NQR_line_MHz": 0.21}, "O5": {"Vzz_1e21_V_per_m2": 1.14, "asymmetry": 0.7, "isotope": "17O", "quadrupole_coupling_size_MHz": 0.704, "highest_NQR_line_MHz": 0.196}, "O6": {"Vzz_1e21_V_per_m2": 1.66, "asymmetry": 0.93, "isotope": "17O", "quadrupole_coupling_size_MHz": 1.03, "highest_NQR_line_MHz": 0.275}, "O7": {"Vzz_1e21_V_per_m2": 2.31, "asymmetry": 0.29, "isotope": "17O", "quadrupole_coupling_size_MHz": 1.43, "highest_NQR_line_MHz": 0.422}, "O8": {"Vzz_1e21_V_per_m2": -2.16, "asymmetry": 0.76, "isotope": "17O", "quadrupole_coupling_size_MHz": 1.34, "highest_NQR_line_MHz": 0.368}}}, "structure": {"cell": {"a": 7.216, "b": 7.459, "c": 7.776, "alpha": 113.53, "beta": 115.95, "gamma": 90.81}, "sites": [["Li", "2i", 0.2581, 0.1686, 0.5025], ["Ac", "2i", 0.1893, 0.7874, 0.9583], ["W", "2i", 0.2504, 0.7904, 0.5174], ["W", "2i", 0.3611, 0.4048, 0.227], ["O", "2i", 0.0336, 0.7973, 0.5722], ["O", "2i", 0.1437, 0.4968, 0.3075], ["O", "2i", 0.1859, 0.1568, 0.0821], ["O", "2i", 0.1802, 0.8677, 0.3116], ["O", "2i", 0.3013, 0.4878, 0.0314], ["O", "2i", 0.3847, 0.6666, 0.7435], ["O", "2i", 0.4321, 0.0241, 0.7352], ["O", "2i", 0.4855, 0.3279, 0.5137]], "relaxed_in": "r²SCAN", "starting_structure": "a guess, made by putting other elements into another crystal's structure, and relaxing or resizing it with learned potentials"}, "ground_state": {"method": "r²SCAN", "program": "dft", "energy_above_hull_meV_per_atom": 0, "magnetic_order": "none"}, "notes_on_the_results": {"notes": ["We haven't compared a gradient at Ac, W1 and W2 with measurement, so the known error doesn't cover it.", "Where the asymmetry is near 1, Vzz's sign and axis say little."]}, "run_times": {"this_property": ["r²SCAN single point with electric field gradients (24 atoms, 120 k-points): 27 s on 16 vCPUs (Intel Xeon)."]}}